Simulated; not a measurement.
{"formula": "NaAg2Bi3S6", "space_group": "C2/m", "property": "spin–orbit splittings at the band edges", "method": {"name": "r²SCAN with spin–orbit coupling", "program": "dft", "known_error": "In our tests on 11 semiconductors with no atom heavier than tellurium, r²SCAN's split-off energies were typically 5% under the measured ones (in Carrier and Wei, arXiv:cond-mat/0403409), while its gaps are usually too narrow, and its spin splittings have had only one test against measurement (Sakano et al., arXiv:1205.3005)."}, "notes": ["The bands, and so the gap, were made self-consistent with spin–orbit coupling, with no atom moved.", "The crystal has an inversion, which with time reversal keeps every level twofold, so no band's spins are split.", "Coordinates of k are in the reciprocal axes of the conventional cell.", "The remaining notes are on the crystal's structure and ground state.", "r²SCAN puts Cu's and Ag's filled d levels too high, so such a compound's gap is typically 0.6 to 1.1 eV too narrow, and can close.", "With spin–orbit coupling a gap in r²SCAN is usually too narrow, so it needn't be nearer the real one than the gap without."], "structure": {"cell": {"a": 17.39, "b": 4.029, "c": 7.986, "beta": 102.53}, "sites": [["Na", "2a", 0, 0, 0], ["Ag", "4i", 0.3352, 0, 0.6709], ["Bi", "2c", 0, 0, 0.5], ["Bi", "4i", 0.3323, 0, 0.1701], ["S", "4i", 0.1685, 0, 0.0856], ["S", "4i", 0.1688, 0, 0.5803], ["S", "4i", 0.4987, 0, 0.7455]], "relaxed_in": "r²SCAN", "starting_structure": "a calculated one from the Alexandria database"}, "values": {"r²SCAN_gap_without_the_coupling_eV": 1.01, "r²SCAN_gap_with_the_coupling_eV": 0.59, "valence_top_at": "near k = (0.98, 0.23, −0.5)", "conduction_bottom_at": "zone-boundary point k = (1, 0, −0.5)", "valence_spin_splitting_meV": 0, "valence_spin_splitting_coefficient_α_eV_Å": 0, "conduction_spin_splitting_meV": 0, "conduction_spin_splitting_coefficient_α_eV_Å": 0}, "ground_state": {"method": "r²SCAN", "program": "dft", "energy_above_hull_meV_per_atom": 11, "magnetic_order": "none"}, "notes_on_the_results": {"notes": ["Without the coupling, neither edge is a threefold level that lies clear of the other bands, so no split-off energy is given."]}, "run_times": {"this_property": ["r²SCAN+SOC single point with band energies (12 atoms, 36 k-points, with a search for the band edges over many further k-points): 17 s on 16 vCPUs (Intel Xeon)."]}}